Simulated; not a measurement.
{"formula": "LiH", "space_group": "Fm-3m", "property": "the elastic constants, and the bulk, shear and Young's moduli", "method": {"name": "small strains, starting from the crystal as relaxed in BEEF-vdW", "program": "VASP 6.6.1", "run_in": "BEEF-vdW", "as_run": ["VASP strained the relaxed crystal, in BEEF-vdW."], "in_general": "The cell is strained slightly along each independent direction, its atoms are relaxed, and the elastic constants are read from the stresses, in the ground state's own method and magnetic order. The moduli are Hill's means for a dense polycrystal at 0 K. They say how a perfect crystal gives at first, and nothing of when it yields or breaks. Our DFT code, VASP or ABINIT gives the forces and stresses, and our own scripts fit the constants to them. Outside our DFT code they also relax the atoms, and they correct VASP's stress for its cutoff."}, "notes": ["VASP strained the relaxed crystal, in BEEF-vdW."], "values": {"bulk_modulus_in_GPa": 36, "shear_modulus_in_GPa": 42, "Young's_modulus_in_GPa": 90}, "structure": {"cell": {"a": 4.021}, "sites": [["Li", "4a", 0, 0, 0], ["H", "4b", 0.5, 0.5, 0.5]], "relaxed_in": "BEEF-vdW", "starting_structure": "a measured one, of the deuterated compound, from the Crystallography Open Database"}, "notes_on_the_results": {"notes": ["Elastic constants in GPa (atoms relaxed under strains of about 1%): C₁₁ = 77.6, C₁₂ = 15.8, C₄₄ = 50.7.", "A polycrystal, by Hill's mean: bulk modulus 36.4 GPa, shear modulus 41.6 GPa, Young's modulus 90.3 GPa, Poisson's ratio 0.09."]}, "run_times": {"this_calculation": ["The learned potential PET-OMat, finite-difference Hessian to precondition DFT's relaxation, 2 runs (2 atoms): 1 s each on 4 vCPUs (AMD EPYC).", "VASP, BEEF-vdW relaxation in a fixed cell for the elastic constants, 2 runs (2 atoms, 10×10×10 k-mesh, 1 step): 14 to 15 s each on 16 vCPUs (AMD EPYC).", "Together these used 7.9 vCPU-minutes."]}}